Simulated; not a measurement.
{"material": "amorphous Si₉₅Al₅ oxynitride with 85% N", "family": "silicate glasses and oxynitrides", "design": {"base": "Si", "second": "Al", "second_percent": 5, "third": null, "third_percent": 0, "fourth": null, "fourth_percent": 0, "nitrogen": 85}, "nominal_atomic_percent": {"Al": 2.1, "N": 49.37, "O": 8.71, "Si": 39.82}, "method": "One cell of this glass, which learned potentials quenched from the melt and DFT then relaxed. One cell's values scatter about the glass's. Springs kept the hot anions from pairing. So fast a quench leaves more disorder than a real glass has, and the composition may really crystallise or unmix. VASP then calculated the cells in r²SCAN+rVV10 at one k-point, without spin. A cell counts as relaxed if no force is over 0.15 eV/Å. A learned potential proposes how the ions follow a strain or a field, and directions in which it slides are pinned. That can leave one cell's modulus a fifth too high. The moduli are Voigt's averages, an upper bound. Neighbours are counted within 1.32 times the cation's usual distance to its three nearest anions, and their means are over the cations. The mean bond length averages each kind of bond's median. The formation energy is from the elements' crystals and molecules, whose runs had their own cutoff and k-meshes, with no correction. The electrons' responses are plain r²SCAN's. The spectrum is of independent electrons on a finer mesh, with the empty bands raised by HSE06's shift. Tauc's line is fitted where α is 30,000 to 200,000 per cm, and no gap is given where it ends well below the cells' lowest transitions. The index is at 633 nm, from ε∞ in a finite field, with that spectrum's dispersion.", "check_against_measurements": {"summary": "Against measurements on dense films and bulk glasses of oxides and oxynitrides, this method's mean error, and its root-mean-square error in a change, were: density 1% low and 5% (45 cases); Young's modulus 18% low and 21% (29 cases); index 1% high and 3% (34 cases); dielectric constant κ 3% low and 37% (76 cases); Tauc gap 13% low and 23% (31 cases, and 1 with no value). Over amorphous materials of all sorts, they were 1% high and 2% for 50 bond lengths, and 1% high and 13% for 53 coordination numbers. No formation energy or thermal conductivity was compared.", "properties": {"density": {"bar": "met", "least_change_taken_as_resolved": "12%"}, "Young's modulus": {"bar": "missed, with an error in a change of 21% (23% among films), against a bar of 11% and 64% for predicting no change", "least_change_taken_as_resolved": "26%"}, "refractive index": {"bar": "missed, with an error in a change of 4.1% among films, against a bar of 3.5% and 19% for predicting no change", "least_change_taken_as_resolved": "7%"}, "dielectric constant κ": {"bar": "missed, with an error in a change of 37% (45% among films), against a bar of 15% and 90% for predicting no change", "least_change_taken_as_resolved": "57%"}, "Tauc gap": {"bar": "missed, with an error in a change of 23%, against a bar of 9% and 39% for predicting no change", "least_change_taken_as_resolved": "26%"}, "mean bond length": {"bar": "missed, with an error in a change of 2.7% among films, against a bar of 2% and 22% for predicting no change", "least_change_taken_as_resolved": "4%"}, "mean coordination number": {"bar": "missed, with an error in a change of 13% (15% among films), against a bar of 10% and 69% for predicting no change", "least_change_taken_as_resolved": "17%"}}}, "atoms_in_the_cell": {"Al": 2, "N": 48, "O": 9, "Si": 39}, "density_g_per_cm3": 2.966, "youngs_modulus_gpa": 252.271, "mean_coordination": 4.049, "mean_bond_length_angstrom": 1.734, "formation_energy_ev_per_atom": -1.362, "bulk_modulus_gpa": 164.249, "shear_modulus_gpa": 101.394, "failures": [], "structure_from_the_learned_potential": {"cubic_cell_side_angstrom": 10.329, "positions_angstrom": {"Al": [[9.86, 5.723, 0.654], [6.145, 4.066, 7.538]], "N": [[7.448, 0.22, 3.074], [8.97, 6.548, 5.0], [1.422, 3.306, 7.805], [7.345, 4.37, 5.952], [7.169, 3.143, 3.442], [4.534, 9.615, 4.763], [10.162, 0.706, 7.052], [6.926, 10.091, 8.059], [3.471, 7.403, 9.996], [8.568, 6.853, 10.291], [4.564, 0.751, 7.009], [8.86, 2.723, 7.876], [6.598, 5.898, 3.483], [7.884, 2.923, 0.563], [2.517, 4.051, 4.483], [10.094, 4.117, 4.739], [9.865, 4.283, 9.908], [2.51, 8.137, 2.141], [8.37, 7.652, 7.53], [3.817, 5.556, 2.137], [4.939, 4.647, 4.689], [0.692, 8.29, 6.625], [6.004, 0.944, 0.461], [3.219, 1.815, 9.352], [3.991, 2.107, 4.714], [1.314, 1.9, 3.68], [2.063, 10.215, 8.311], [3.171, 4.493, 9.892], [0.239, 9.736, 3.163], [4.554, 9.549, 9.379], [6.108, 7.546, 8.653], [2.09, 0.12, 5.597], [1.567, 6.232, 8.454], [8.851, 9.367, 5.292], [0.283, 1.622, 9.805], [6.184, 2.435, 8.49], [4.119, 7.329, 4.166], [8.478, 7.999, 2.648], [2.174, 10.041, 0.662], [7.174, 1.256, 5.846], [4.156, 3.866, 7.222], [7.294, 5.047, 8.637], [1.304, 6.072, 0.9], [9.735, 2.928, 2.139], [1.544, 5.781, 6.116], [4.854, 9.211, 1.902], [3.634, 7.772, 7.076], [7.253, 9.2, 0.54]], "O": [[9.644, 5.108, 7.298], [5.429, 3.64, 0.681], [6.156, 8.07, 6.043], [3.256, 2.923, 1.998], [10.127, 8.821, 0.769], [1.242, 6.188, 3.47], [9.13, 1.591, 4.52], [8.727, 5.289, 2.255], [2.823, 10.313, 3.163]], "Si": [[3.076, 3.352, 8.548], [8.17, 6.52, 3.395], [1.952, 7.168, 7.03], [8.83, 0.645, 6.013], [3.838, 3.69, 5.537], [1.246, 5.088, 4.639], [1.159, 9.941, 6.915], [2.821, 2.67, 3.539], [9.363, 7.891, 6.131], [3.55, 8.886, 0.685], [1.091, 9.198, 1.704], [6.567, 4.446, 4.465], [8.861, 9.428, 3.537], [3.79, 0.603, 5.481], [8.74, 4.172, 8.623], [6.357, 10.121, 1.736], [7.615, 6.679, 8.885], [9.669, 2.761, 0.382], [8.925, 4.95, 5.748], [4.592, 8.137, 5.601], [8.585, 8.239, 0.895], [10.203, 2.707, 3.748], [3.926, 4.119, 1.081], [1.004, 4.934, 7.5], [6.901, 8.475, 7.411], [6.295, 9.969, 9.673], [1.79, 0.83, 9.795], [1.478, 0.262, 4.003], [3.694, 0.447, 8.417], [4.428, 7.887, 8.681], [6.341, 2.505, 10.223], [8.15, 3.634, 2.093], [3.846, 8.942, 3.287], [0.04, 2.118, 8.087], [2.266, 6.432, 2.227], [2.377, 6.045, 9.909], [4.82, 5.928, 3.53], [6.236, 1.174, 7.323], [7.402, 1.583, 4.141]]}}, "structure_relaxed_by_dft": {"cubic_cell_side_angstrom": 10.324, "positions_angstrom": {"Al": [[9.857, 5.711, 0.648], [6.134, 4.073, 7.531]], "N": [[7.443, 0.218, 3.072], [8.967, 6.547, 4.995], [1.427, 3.3, 7.791], [7.335, 4.381, 5.951], [7.151, 3.144, 3.442], [4.547, 9.612, 4.762], [10.16, 0.697, 7.053], [6.92, 10.086, 8.043], [3.47, 7.403, 9.993], [8.571, 6.847, 10.286], [4.555, 0.754, 7.008], [8.854, 2.709, 7.871], [6.596, 5.896, 3.467], [7.873, 2.917, 0.567], [2.505, 4.05, 4.475], [10.083, 4.116, 4.735], [9.859, 4.271, 9.895], [2.518, 8.135, 2.139], [8.372, 7.639, 7.53], [3.814, 5.554, 2.126], [4.931, 4.659, 4.688], [0.694, 8.284, 6.618], [6.014, 0.94, 0.448], [3.215, 1.817, 9.354], [3.987, 2.111, 4.71], [1.31, 1.895, 3.675], [2.064, 10.21, 8.315], [3.16, 4.49, 9.889], [0.242, 9.721, 3.176], [4.551, 9.545, 9.372], [6.112, 7.551, 8.656], [2.095, 0.117, 5.603], [1.574, 6.224, 8.447], [8.836, 9.365, 5.299], [0.278, 1.616, 9.802], [6.184, 2.438, 8.481], [4.12, 7.327, 4.156], [8.473, 8.001, 2.645], [2.172, 10.038, 0.668], [7.161, 1.265, 5.84], [4.156, 3.869, 7.216], [7.29, 5.038, 8.636], [1.303, 6.066, 0.902], [9.72, 2.921, 2.143], [1.523, 5.779, 6.114], [4.855, 9.212, 1.897], [3.636, 7.758, 7.071], [7.263, 9.2, 0.541]], "O": [[9.633, 5.1, 7.297], [5.428, 3.641, 0.685], [6.157, 8.046, 6.04], [3.251, 2.919, 1.991], [10.128, 8.824, 0.777], [1.237, 6.202, 3.472], [9.124, 1.591, 4.519], [8.734, 5.288, 2.257], [2.829, 10.307, 3.179]], "Si": [[3.075, 3.347, 8.546], [8.17, 6.524, 3.388], [1.949, 7.16, 7.025], [8.818, 0.647, 6.031], [3.831, 3.697, 5.528], [1.237, 5.092, 4.635], [1.164, 9.93, 6.917], [2.816, 2.664, 3.534], [9.359, 7.888, 6.128], [3.554, 8.891, 0.68], [1.101, 9.191, 1.712], [6.558, 4.453, 4.464], [8.852, 9.428, 3.544], [3.793, 0.603, 5.478], [8.738, 4.168, 8.607], [6.355, 10.116, 1.73], [7.614, 6.671, 8.885], [9.654, 2.754, 0.385], [8.917, 4.952, 5.742], [4.595, 8.132, 5.595], [8.588, 8.236, 0.89], [10.199, 2.706, 3.75], [3.923, 4.12, 1.076], [0.998, 4.926, 7.501], [6.907, 8.466, 7.401], [6.304, 9.951, 9.659], [1.785, 0.829, 9.798], [1.48, 0.261, 4.013], [3.693, 0.452, 8.416], [4.429, 7.882, 8.677], [6.337, 2.504, 10.211], [8.135, 3.635, 2.097], [3.853, 8.938, 3.286], [0.045, 2.114, 8.078], [2.265, 6.431, 2.229], [2.376, 6.046, 9.906], [4.816, 5.925, 3.518], [6.227, 1.178, 7.315], [7.39, 1.584, 4.14]]}}, "run_times": ["melt and quench on the learned potential PET-MAD-S 1.6 (with VASP's single points, to correct its pressure), 6 runs (98 to 100 atoms): 6,793 to 10,502 s each on 4 vCPUs (AMD EPYC).", "r²SCAN+rVV10 relaxation in VASP, 6 runs (98 to 100 atoms): 164 to 418 s each on 16 vCPUs (AMD EPYC, Intel Xeon).", "r²SCAN response to a field in VASP, 4 runs (98 to 100 atoms): 452 to 946 s each on 16 vCPUs (AMD EPYC, Intel Xeon).", "r²SCAN+rVV10 force constants in VASP, 4 runs (98 to 100 atoms): 332 to 549 s each on 16 vCPUs (AMD EPYC, Intel Xeon).", "r²SCAN+rVV10 elastic constants in VASP, 6 runs (98 to 100 atoms): 464 to 794 s each on 16 vCPUs (AMD EPYC, Intel Xeon).", "HSE06 levels in VASP, 4 runs (98 to 100 atoms): 92 to 122 s each on 16 vCPUs (AMD EPYC, Intel Xeon).", "r²SCAN optical spectrum in VASP, 4 runs (98 to 100 atoms): 408 to 471 s each on 16 vCPUs (AMD EPYC)."]}